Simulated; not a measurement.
{"formula": "Rb2Ag4S3", "space_group": "C2/m", "property": "point defect", "of": {"defect": "interstitial H"}, "method": {"name": "HSE06 supercell at one k-point, with the atoms held where r²SCAN left them after a search in PBEsol, and corrected for its size", "program": "VASP 6.6.1, with our DFT code for the band gap and the permittivities, and pydefect 0.10.1 for the correction", "known_error": "Hydrogen's levels were 0.09 eV from measured ones on average in eight semiconductors."}, "notes": ["Only its likeliest places were calculated, so a lower one may have been missed. Only the nearest neighbours are listed, so longer bonds may be left out.", "The remaining notes are on the crystal's structure and ground state.", "r²SCAN puts Cu's and Ag's filled d levels too high, so such a compound's gap is typically 0.6 to 1.1 eV too narrow, and can close."], "caution": "Some of these results are doubtful; see the notes after them.", "structure": {"cell": {"a": 18.093, "b": 4.3, "c": 11.851, "beta": 108.39}, "sites": [["Rb", "4i", 0.1688, 0, 0.3407], ["Rb", "4i", 0.3113, 0, 0.1581], ["Ag", "4i", 0.0841, 0, 0.5833], ["Ag", "4i", 0.0873, 0, 0.0079], ["Ag", "4i", 0.4813, 0, 0.8688], ["Ag", "4i", 0.4882, 0, 0.6258], ["S", "4i", 0.0324, 0, 0.7742], ["S", "4i", 0.347, 0, 0.8929], ["S", "4i", 0.3614, 0, 0.4596]], "relaxed_in": "r²SCAN", "starting_structure": "a calculated one from the Materials Project"}, "values": {"host_band_gap_eV": 0.94, "stable_charges": [1, -1], "further_charges_may_be_stable": true, "transition_levels": [{"charges": "+1/-1", "above_valence_band_eV": 0.83, "below_conduction_band_eV": 0.11}]}, "ground_state": {"method": "r²SCAN", "program": "our DFT code", "energy_above_hull_meV_per_atom": 1, "magnetic_order": "none"}, "notes_on_the_results": {"notes": ["Charges from +1 to −1 were calculated, in a supercell of 54 atoms whose images lie 11.1 Å apart. There, at one mean-value k-point, away from Γ, VASP relaxed twelve defect structures with PBEsol, and then, with r²SCAN, the best at each charge that the defect held. A relaxation stops, often at its first step in the second functional, once it is predicted to gain under 4 meV more in the first or 8 meV in the second, and that gain is counted. One that runs out of steps may have up to 50 meV left. The size correction (after Kumagai and Oba) uses a static permittivity of 8 to 22 by axis, from our DFT code's perturbation theory with r²SCAN. That functional gives this crystal a direct gap of only 0.44 eV, so the permittivity is a rough one, from a coarse k-mesh that avoids the points of high symmetry.", "VASP then ran HSE06 on three of the defect's structures and on the perfect cell, with the atoms held. Those are the states that were stable in r²SCAN or might become so, and the hybrid hasn't tested any other charge. The valence-band top is the perfect cell's highest level, moved by r²SCAN's step from its k-point to the true top, and the gap of 0.9 eV is HSE06's by our DFT code.", "As the Fermi level rises through the gap, the defect's charge goes from +1 to −1. (+1/−1) lies 0.83 eV above the valence-band top and 0.11 eV below the conduction-band bottom. It takes more than one electron at once, but there the charge 0 lies 0.09 eV higher by a hydrogen-like estimate, so near that a negative U isn't shown.", "Counting from the valence-band top, the study from r²SCAN's energies, in the same gap, has (+1/−1) at 0.78 eV.", "At a charge of +1, it has 1 S at 1.38 Å. At a charge of −1, it has 4 Ag at 1.85 to 1.99 Å.", "The level (+1/−1) lies so near the conduction-band bottom that the charge −1 may not be stable."]}, "run_times": {"this_property": ["Our DFT code, r²SCAN single point (18 atoms, 24 k-points): 15 s on 4 vCPUs (AMD EPYC).", "Our DFT code, HSE06 single point, 2 runs (18 atoms, 60 k-points): 3.3 to 4.1 min each on 32 vCPUs (AMD EPYC).", "Our DFT code, r²SCAN single point with band energies (18 atoms, 60 k-points, bands at 4 k-points): 25 s on 4 vCPUs (AMD EPYC).", "Our DFT code, r²SCAN DFPT permittivity and Born charges with their ground state (18 atoms, 25 k-points): 4.7 min on 16 vCPUs (AMD EPYC).", "Our DFT code, r²SCAN DFPT Γ-point phonons with their ground state (18 atoms, 25 k-points): 23 min on 16 vCPUs (AMD EPYC).", "pydefect, finite-size charge corrections, 14 runs: 2 to 3 s each on 4 vCPUs (AMD EPYC), summing to 33 s.", "Its runs, timed or not, include those on the perfect crystal, and the semilocal search for the defect's structures."]}}